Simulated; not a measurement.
{"formula": "Y2MnN3", "space_group": "Immm", "property": "refractive index and optical absorption", "method": {"name": "r²SCAN by independent particles, moved to HSE06's gap, without excitons, local fields, phonons or spin–orbit coupling", "program": "dft", "known_error": "We have no test on magnets, and in our tests on 54 other crystals with direct gaps over 1.2 eV, it missed the refractive index measured below the gap by 3% on average."}, "notes": ["HSE06 can hold up moments and open a false gap in a compound that is really a metal, as many with one d electron or a mixed valence are.", "The onsets share the error of HSE06's gap. In our tests on 44 magnetic insulators of 3d metals, HSE06 missed the measured gap, mostly an edge of absorption, by 0.7 eV on average, and was usually too wide.", "The remaining notes are on the crystal's structure and ground state.", "r²SCAN can choose the wrong magnetic order, or give one to a crystal that really has none."], "caution": "Some of these results are doubtful; see the notes after them.", "structure": {"cell": {"a": 3.322, "b": 3.743, "c": 12.404}, "sites": [["Y", "4i", 0, 0, 0.3484], ["Mn", "2a", 0, 0, 0], ["N", "2d", 0.5, 0, 0.5], ["N", "4i", 0, 0, 0.1618]], "relaxed_in": "r²SCAN", "starting_structure": "a guess, made by putting other elements into another crystal's structure, and relaxing or resizing it with learned potentials"}, "values": {"refractive_index_at_long_wavelengths": 3.25, "electronic_permittivity": 10.6, "refractive_index_at_589_nm": 3.27, "refractive_index_at_589_nm_by_polarisation": {"along a": 3.55, "along b": 3.61, "along c": 2.62}, "birefringence_at_long_wavelengths": 0.656, "birefringence_at_589_nm": 1.022, "abbe_number": null, "onset_of_direct_absorption_at_1_per_μm_eV": 1.31, "onset_above_band_gap_eV": 0.2, "onset_of_direct_absorption_at_10_per_μm_eV": 1.5, "direct_absorption_at_589_nm_per_μm": 17, "efficiency_of_an_ideal_solar_cell_0.5_μm_thick_by_direct_absorption_percent": 26.7}, "ground_state": {"method": "r²SCAN", "program": "dft", "energy_above_hull_meV_per_atom": 28, "magnetic_order": "antiferromagnetic"}, "notes_on_the_results": {"notes": ["Every transition is moved up by 0.94 eV, which makes the least direct gap 1.31 eV, as in HSE06. The band gap in HSE06 is 1.12 eV, and without phonons nothing is absorbed between the two.", "The transition across r²SCAN's least direct gap is weak: its Kane energy 2|p|²/m is 0.29 eV, as a mean over polarisations (0.00 along a, 0.00 along b and 0.88 along c). The first transition at that point whose mean Kane energy is 1 eV or more lies 2.67 eV higher.", "Some polarisation reaches 1 per μm at 1.31 eV, and at 1.54 eV all of them do, a spread of 0.23 eV. By axis, it is first reached at 1.54 eV along a, 1.52 eV along b and 1.31 eV along c.", "Up to 8 eV, the mean ε₂, smoothed by 0.1 eV, has peaks of 7.2 at 1.7 eV and 11 at 3.9 eV.", "Light of 589 nm lies above the direct gap, so the index there is the real part of a complex one, which we haven't tested and which can change fast with the wavelength. The mean index doesn't rise from 656 nm to 486, where it is 3.25 and 2.97, so it has no Abbe number.", "Sunlight (AM1.5G) offers 43.9 mA/cm² above the band gap of 1.12 eV, of which a film 500 nm thick on a mirror, with no reflection at its front, absorbs 35.5 by direct transitions. With only the radiative loss of a perfect absorber with that gap, a film's efficiency would be 26.7%. That is as uncertain as the absorption near the edge.", "The shift exceeds the gap that it corrects, so the strength of the absorption near the edge is uncertain. Where that absorption is strong, the index is uncertain too, even at long wavelengths. In a magnet one shift for all transitions is crude, and those within an ion's own shell, which colour many such crystals, are missing.", "The order of its spins splits polarisations that the given structure makes alike, so the spread of the onsets is unsure, and the birefringence may owe something to that order.", "The remaining notes are on the crystal's structure and ground state.", "Calculated moments can open a gap as narrow as this crystal's in one that is really a metal, as r²SCAN's do in TaSe₂, though a real gap may also be wider."]}, "run_times": {"this_property": ["HSE06 single point with band energies (12 atoms, 48 k-points, bands at 11 k-points, spin-polarised): 25 s on 16 vCPUs (AMD EPYC).", "r²SCAN single point with independent-particle optics (12 atoms, 256 k-points, 117 bands, k·p interpolation between the k-points, spin-polarised): 46 s on 16 vCPUs (AMD EPYC).", "r²SCAN single point with independent-particle optics (12 atoms, 256 k-points, 1 k-point for the optics, 45 empty bands, spin-polarised): 27 s on 16 vCPUs (AMD EPYC).", "Together these used 26 vCPU-minutes."]}}